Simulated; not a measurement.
{"formula": "Sr3Pd3Sb", "space_group": "Cmcm", "property": "optical response and colour of a metal", "method": {"name": "r²SCAN", "program": "dft", "known_error": "In our tests on 21 metals, its reflectance near 633 nm missed the measured one by 4 percentage points in the median, but by 19 to 28 in copper, TiN and AuAl₂, and in an earlier test by 38 in VN."}, "notes": ["The spectrum is that of independent particles, without local fields or spin–orbit coupling. The free electrons' damping isn't calculated, but taken as 0.1 eV. The transitions between bands are smeared by 0.1 eV, and their lifetimes, which would smooth peaks and dips, are left out.", "A reflectance is a flat surface's at normal incidence, and the colour is that of its mirror reflection in daylight. They and ε are means over polarisations. The film is free-standing and has that mean ε, and the sunlight is AM1.5G. The sphere is far smaller than the wavelength, and a value for a range is a mean over photon energy.", "The lowest plasmon is taken as the first energy at which ε₁ rises through zero with an ε₂ under 2, or under 5 if that zero is sharp. The strongest peak of energy loss can lie far higher. Over 8 eV ε₁ often grazes zero, so the plasmon can be many eV wide, and another zero could have counted. Its energy hasn't been tested against measurement."], "values": {"unscreened_plasma_energy_of_free_electrons_eV": 2.59, "least_unscreened_plasma_energy_over_polarisations_eV": 1.75, "polarisation_of_plasmon_and_onset": "along a", "lowest_plasmon_eV": 10.18, "interband_onset_eV": null, "reflectance_percent": {"450 nm": 42, "550 nm": 44, "633 nm": 46, "650 nm": 46}, "permittivity_at_633_nm": {"ε1": 0.72, "ε2": 12}, "interband_ε2": {"0.5 eV": 46, "0.75 eV": 28, "1 eV": 23, "1.25 eV": 16, "1.5 eV": 13, "2 eV": 12, "3 eV": 7.3, "5 eV": 3.9}, "colour_CIELAB": {"L*": 73, "a*": 0, "b*": 2, "C*": 2}, "sunlight_absorbed_by_an_opaque_piece_percent": 49, "daylight_through_a_10_nm_film_percent": 37, "width_of_hyperbolic_range_eV": 0.0, "absorption_of_a_small_sphere_in_water_um2_per_um3": {"400 to 700 nm": 25, "700 to 1350 nm": 8.4}, "mean_interband_ε2_from_800_to_2500_nm": 23}, "structure": {"cell": {"a": 4.545, "b": 10.998, "c": 14.627}, "sites": [["Sr", "4c", 0, 0.0063, 0.25], ["Sr", "8f", 0, 0.2883, 0.102], ["Pd", "4c", 0, 0.706, 0.25], ["Pd", "8f", 0, 0.4239, 0.5904], ["Sb", "4a", 0, 0, 0]], "relaxed_in": "r²SCAN", "starting_structure": "a calculated one from the Alexandria database"}, "ground_state": {"method": "r²SCAN", "program": "dft", "energy_above_hull_meV_per_atom": 121, "magnetic_order": "none"}, "notes_on_the_results": {"notes": ["The free electrons' plasma energy is 2.59 eV (3.2 along a, 1.7 along b and 2.6 along c). The plasmon is given for light polarised along a, where the crystal conducts best. That polarisation's ε₁ first rises through zero at 1.64 eV, but with an ε₂ of 11 that is too damped to count as a plasmon. The lowest zero that is sharp, or has little loss, is the plasmon at 10.18 eV.", "For light polarised along a, the ε₂ of the transitions between bands is already over 1 at 0.3 eV, the lowest energy that is looked at, so no onset is given. A clear window, in which it stays under 1 just above the plasmon, is looked for only where the plasmon lies under 5 eV.", "At 633 nm, by axis, ε is 0.69 + 11i along a, 4.6 + 15i along b and −3.2 + 9.4i along c. Depending on the polarisation, it reflects 43% along a, 44% along b and 50% along c, a contrast of 7 points.", "The absorption of a small sphere of it in water has no strong, clear peak between 0.5 and 5 eV, but rises to 90 μm² per μm³ by 5 eV. The sphere's plasmon needs ε₁ near −3.5 and a small ε₂.", "From 0.60 eV to 2.48 eV, ε₁ is negative for one polarisation and positive for another, and that is the widest of several such stretches. But to count as hyperbolic it has to be larger in size than ε₂ in both, and no such range is 0.05 eV wide. Within that stretch it comes nearest at 0.84 eV, where ε is −25 + 31i along a, 11 + 16i along b and −9.6 + 31i along c."]}, "run_times": {"this_property": ["r²SCAN single point with independent-particle optics (14 atoms, 160 k-points, 40-point k-mesh for the optics, 261 bands, k·p interpolation between the k-points): 2.5 min on 4 vCPUs (AMD EPYC)."]}}